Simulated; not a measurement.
{"material": "amorphous Hf₅₀W₂₇Ba₂₃ oxide", "nominal_atomic_percent": {"Ba": 7.57, "Hf": 16.45, "O": 67.11, "W": 8.88}, "how_its_cells_were_made": "The learned potential PET-MAD-S 1.6 cooled 6 melts of about 101 atoms (starting temperature 4400 to 4500 K) at 98 to 99 K/ps, with its pressure corrected to DFT's, to 45% of their starting temperature, and then to 300 K in a few ps. VASP, in r²SCAN+rVV10 without spin, then relaxed each glass's atoms and volume at 0 K. Springs kept the hot anions from pairing. So fast a quench leaves more disorder than a real glass has, and the composition may really crystallise or unmix.", "cell": "Number 3 of 6. One cell's values scatter about the glass's.", "atoms_in_the_cell": {"Ba": 8, "Hf": 17, "O": 69, "W": 9}, "structure": {"method": "A learned potential's quench, last relaxed in r²SCAN+rVV10 by our DFT code.", "cubic_cell_side_angstrom": 11.512, "positions_angstrom": {"Ba": [[1.08, 1.93, 6.72], [5.6, 11.14, 7.31], [1.65, 9.37, 5.64], [9.02, 9.78, 5.2], [3.37, 10.58, 0.94], [7.14, 7.74, 1.83], [7.37, 0.92, 2.1], [11.31, 2.08, 0.03]], "Hf": [[9.99, 5.67, 5.59], [1.81, 5.84, 0.89], [3.68, 6.78, 3.52], [2.34, 4.15, 9.56], [1.67, 5.68, 6.45], [11.37, 7.1, 3.27], [4.67, 3.22, 7.35], [10.43, 6.94, 11.49], [10.88, 10.16, 2.18], [0.98, 7.56, 9.02], [5.18, 4.28, 2.0], [10.74, 4.37, 8.7], [8.03, 4.12, 0.07], [6.53, 4.49, 4.79], [9.37, 4.88, 2.63], [4.37, 2.03, 4.29], [9.34, 8.03, 8.33]], "O": [[3.25, 0.37, 3.29], [1.77, 4.1, 11.49], [4.4, 8.35, 11.43], [7.38, 2.1, 11.14], [9.95, 2.43, 7.79], [9.05, 4.94, 7.47], [7.49, 10.57, 11.38], [10.69, 8.31, 1.41], [3.31, 6.01, 10.28], [7.56, 6.85, 8.53], [9.22, 8.52, 10.61], [5.4, 5.59, 8.02], [0.42, 0.39, 4.57], [4.16, 10.89, 9.49], [8.57, 4.5, 4.54], [9.24, 3.23, 1.43], [7.23, 4.17, 9.55], [2.79, 4.12, 7.42], [10.41, 6.57, 9.37], [1.69, 0.43, 10.35], [8.87, 5.96, 0.64], [3.76, 5.75, 1.68], [8.05, 0.52, 6.76], [10.73, 11.4, 7.12], [9.76, 4.07, 10.37], [6.76, 3.7, 6.84], [6.2, 2.97, 3.53], [6.93, 6.17, 6.1], [4.58, 7.47, 5.73], [6.81, 8.82, 6.82], [4.7, 3.82, 5.41], [11.21, 8.78, 8.23], [3.93, 2.89, 2.49], [10.96, 5.04, 3.86], [1.02, 11.29, 1.97], [11.41, 4.58, 6.62], [2.72, 5.75, 4.84], [6.2, 6.45, 10.93], [3.99, 8.74, 3.2], [1.03, 5.5, 8.75], [2.29, 2.35, 4.55], [0.71, 3.02, 9.16], [2.09, 11.12, 7.55], [2.07, 9.11, 9.82], [4.97, 8.04, 8.63], [2.11, 7.39, 7.39], [0.25, 6.87, 5.32], [4.16, 10.12, 5.4], [11.31, 9.09, 3.82], [11.31, 5.72, 1.46], [5.56, 10.51, 2.1], [7.24, 4.8, 1.94], [4.85, 1.11, 11.37], [9.29, 6.89, 3.38], [0.65, 2.38, 2.41], [5.49, 5.78, 3.58], [6.64, 9.17, 4.18], [9.21, 10.82, 2.85], [4.15, 3.25, 9.51], [5.95, 1.81, 8.7], [10.32, 10.77, 0.16], [9.33, 0.63, 9.76], [4.13, 1.6, 6.48], [9.42, 7.45, 6.48], [5.65, 3.85, 0.08], [1.8, 7.07, 2.6], [8.73, 10.05, 8.62], [5.75, 0.4, 4.33], [0.96, 7.06, 11.08]], "W": [[2.43, 10.79, 9.25], [7.29, 5.06, 8.04], [5.81, 7.38, 6.96], [9.4, 0.73, 7.87], [5.68, 2.3, 10.45], [5.19, 10.14, 3.89], [1.49, 1.16, 3.36], [8.99, 10.38, 10.53], [4.75, 7.13, 10.24]]}}, "density": {"method": "The volume that VASP's r²SCAN+rVV10 gave after the learned potential's quench.", "known_error": "It was 4% from the measured density (root mean square) in 45 oxide glasses and dense films.", "g_per_cm3": 7.5}, "thermal_conductivity": {"method": "Calculated by the harmonic theory of Allen and Feldman, in r²SCAN+rVV10 without spin, by our plane-wave PAW DFT code. That relaxed the cell's atoms again at its volume, to 0.003 eV/Å, and found its force constants by perturbation theory, at 500 eV and Γ. They were interpolated to 4×4×4 wavevectors, with the long-ranged forces of the Born charges. A mode's diffusivity sums its couplings to the others by the heat flux, and we gave that sum's delta function a Gaussian's standard deviation of 1 meV, which is four spacings of the lower half of the modes. The modes have Bose–Einstein statistics, and the structure is frozen at every temperature. Anharmonicity, the long free paths of sound waves, any electrons' heat and a film's interfaces are left out.", "known_error": "It usually reads low, and it failed its check on films. For about 55 bulk oxide glasses at room temperature, it gave a median 0.8 of the measured value, and 0.65 to 1.1 for eight in ten. About a quarter of those were measured as diffusivities, which we multiplied by our own heat capacities. For 19 oxide and nitride films the median was 0.8 too, but that range was 0.5 to 1.6, and it predicted the changes between one laboratory's films no better than assuming none. In–Zn and In–Ga–Zn oxides read 0.45 to 0.75, and no oxide of Hf or Zr could be checked. Other temperatures are nearly unchecked, and the cold values can be much lower still, as Si₃N₄'s was at 100 K.", "at_300_k_w_per_m_k": 0.537, "along_x_y_and_z_at_300_k_w_per_m_k": [0.534, 0.465, 0.611], "by_temperature_w_per_m_k": {"100 K": 0.31, "150 K": 0.395, "200 K": 0.458, "250 K": 0.504, "300 K": 0.537, "400 K": 0.579, "500 K": 0.603, "600 K": 0.618}}, "dielectric_response": {"method": "Perturbation theory in r²SCAN+rVV10 by our DFT code, on a shifted 2×2×2 mesh, with the ions' part from the harmonic modes at Γ. One soft mode can dominate that part in a cell.", "known_error": "These weren't themselves checked against measurements. In 356 oxide cells both constants were a median 2% above those of a method in VASP, whose static constant erred by about 25% against measured oxides. That one was 1.6 to 1.8 times too high for five of nine films with much La or Zr, and only 0.4 to 0.6 of the four highest measured constants, those of Nb₂O₅, SrTa₂O₆, LaLuO₃ and a bismuth borate.", "electronic_dielectric_constant": 3.79, "static_dielectric_constant": 16.2, "mean_born_charges_e": {"Ba": 2.91, "Hf": 4.77, "O": -2.15, "W": 4.9}}, "run_times": ["r²SCAN+rVV10 relaxation, perturbation theory with a field and Allen–Feldman sums in our DFT code (103 atoms): 921 s on 16 vCPUs (AMD EPYC)."]}